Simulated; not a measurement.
{"formula": "CrNi4Pt7", "space_group": "P-1", "property": "orbital make-up of the electronic states", "method": {"name": "r²SCAN, with Löwdin's projections of the states", "program": "our DFT code", "known_error": "In our tests on 61 crystals, our DFT code and VASP agreed within 0.05 eV on a centre and 1 point on a share nine times in ten, but another choice of orbitals often changes a share by 10 to 60% of itself, and typically moves a centre by 0.1 eV, or by 0.3 for an early metal's d and 0.7 for a metal's p."}, "notes": ["Our DFT code projects the states on free atoms' orbitals, made orthogonal by Löwdin's method, and our own script averages over energy, so counts and shares are approximate.", "A shell's centre is the mean energy of the middle 80% of its filled states, over all its element's atoms, and its marks are the means around their 10% and 90% points. Its count includes its share of the bonds, so a formally empty shell has one too.", "Energies are from the Fermi level, and states are counted down to −12 eV, or −17 for Cr 3d. A shell may have gaps between its marks, so its centre is a mean and needn't be a level. Weight in a distant band can pull a mark far out, and the centre too.", "Densities of states are of both spins, and are converged to about 5%, except beside narrow peaks and in dips. Those at the Fermi level are averaged over about 0.1 eV, so beside a steep edge they take in its tail.", "The rest of the states lies in shells that aren't named, such as most elements' outer s, or in no orbital, as between the atoms. Most metals' empty p shells aren't projected on, so their neighbours' counts and shares take in part of that weight.", "These states are calculated without spin–orbit coupling, which would split Pt 5d.", "The remaining notes are on the crystal's structure and ground state.", "r²SCAN puts the magnetic metals Cr, Fe and Co too low in energy beside many of their compounds, so one that has been made can seem unstable, most of all where that element is among its competing phases.", "r²SCAN can give a metal moments that are too large, or that the real one lacks, and can choose the wrong order."], "structure": {"cell": {"a": 4.722, "b": 5.37, "c": 7.079, "alpha": 77.77, "beta": 71.35, "gamma": 89.19}, "sites": [["Cr", "1a", 0, 0, 0], ["Ni", "2i", 0.1638, 0.4156, 0.3344], ["Ni", "2i", 0.3446, 0.8319, 0.6628], ["Pt", "1c", 0, 0.5, 0], ["Pt", "2i", 0.1685, 0.9151, 0.343], ["Pt", "2i", 0.3219, 0.3319, 0.6612], ["Pt", "2i", 0.4888, 0.7493, 0.9991]], "relaxed_in": "r²SCAN", "starting_structure": "a calculated one from the Alexandria database"}, "values": {"filled_shells": {"Cr 3d": {"electrons_per_atom": 4.9, "centre_eV": -2.34, "lower_mark_eV": -5.5, "upper_mark_eV": -0.5}, "Ni 3d": {"electrons_per_atom": 8.7, "centre_eV": -2.09, "lower_mark_eV": -4.3, "upper_mark_eV": -0.6}, "Pt 5d": {"electrons_per_atom": 9.0, "centre_eV": -3.7, "lower_mark_eV": -6.1, "upper_mark_eV": -1.0}}, "states_at_the_fermi_level_per_eV_per_atom": 0.95, "mean_states_per_eV_per_atom_in_ranges_from_the_fermi_level": {"−1.5 to 0 eV": 1.38, "−0.3 to 0 eV": 1.01, "0 to 0.3 eV": 0.98, "0 to 1.5 eV": 0.64}, "shares_at_the_fermi_level_percent": {"Ni 3d": 42, "Pt 5d": 41, "Cr 3d": 8, "the rest": 9}, "states_at_the_fermi_level_per_eV_per_atom_of_its_element": {"Cr 3d": 0.93, "Ni 3d": 1.21, "Pt 5d": 0.66}}, "ground_state": {"method": "r²SCAN", "program": "our DFT code", "energy_above_hull_meV_per_atom": 67, "magnetic_order": "ferrimagnetic"}, "notes_on_the_results": {"notes": ["Within 1.5 eV of the Fermi level the density of states, per eV and atom and averaged over about 0.1 eV, is highest (1.85) at the lower end of that range. Within 1.5 eV of the Fermi level it is lowest (0.34) at +1.15 eV."]}, "run_times": {"this_property": ["Our DFT code, r²SCAN single point with density of states (12 atoms, 336 k-points, 1,950-point k-mesh for the density of states, spin-polarised): 14 min on 16 vCPUs (Intel Xeon)."]}}